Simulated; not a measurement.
{"formula": "CeAuAl", "space_group": "Pnma", "property": "phonon-limited electrical resistivity", "method": {"name": "An attempt at harmonic phonons and their coupling to each spin's electrons by linear response in PBEsol, without spin–orbit coupling, and then at the Boltzmann equation with the spins held as they came out, whose result our own script scales to the converged plasma energies", "program": "dft"}, "notes": ["Magnons and disorder of the spins are left out. They add to the resistivity and mix the two spins' currents, the more so the nearer the ordering temperature is, which isn't calculated here. PBEsol treats the f electrons of Ce as ordinary band electrons, which is wrong where they are nearly localised. Spin–orbit coupling, which mixes the spins, is left out too, and may matter with Ce and Au.", "These numbers are for spins that are held in order, which can itself make directions differ. If the real crystal orders only below 300 K, or not at all, then at 300 K its current isn't polarised, and any disordered moments may scatter more than the phonons do.", "It's in PBEsol since we don't run r²SCAN's linear response on magnets.", "The remaining notes are on the crystal's structure and ground state.", "r²SCAN leaves the 4f electron of trivalent Ce at the Fermi level, which can make an insulator a metal. A partly filled 4f shell has several states in r²SCAN, and a calculation can end in one that is up to 0.1 eV per atom above the lowest.", "r²SCAN can give a metal moments that are too large, or that the real one lacks, and can choose the wrong order."], "caution": "Some of these results are doubtful; see the notes after them.", "values": {"resistivity_300K_microohm_cm": null}, "structure": {"cell": {"a": 7.574, "b": 4.596, "c": 7.733}, "sites": [["Ce", "4c", 0.0099, 0.25, 0.1954], ["Au", "4c", 0.2978, 0.25, 0.9084], ["Al", "4c", 0.172, 0.25, 0.5815]], "relaxed_in": "r²SCAN", "starting_structure": "a calculated one from the Materials Project"}, "measured": ["The measured Néel temperature is about 3.8 K, by magnetic susceptibility and resistivity (Menon and Malik, Physical Review B, 1995)."], "ground_state": {"method": "r²SCAN", "program": "dft", "energy_above_hull_meV_per_atom": 0, "magnetic_order": "ferromagnetic", "kind_of_order_is_decided_in_this_method": false}, "notes_on_the_results": {"notes": ["No value is given. PBEsol loses or turns 54% of its moments, so the response would be of another state than the ground state's. Either state may be the real one.", "Its moments change by 100% with the smearing and k-points of the linear response, so they are too fragile for it. Its Fermi surface has features that are too fine for the mesh. The run's numbers follow all the same. They may be far off.", "The DFT code relaxed the crystal again in PBEsol, starting from the ground state's magnetic order, where its volume is 5.7% smaller. The moments within its atoms' spheres are 54% below the ground state's, and its net moment is 0.49 μB per formula unit, against the ground state's 1.20. Linear response gave its harmonic phonons and their coupling to each spin's electrons, on a mesh that stands for a supercell 12 Å wide.", "With the spins held as they came out, the Boltzmann equation gives a perfect crystal 117 μΩ cm from phonons at 300 K, as the inverse of its mean conductivity. It is 107 along a, 119 along b and 128 along c. The mean free path, weighted by the current, is 4.10 nm.", "Carriers, in PBEsol: those of each spin have a plasma energy of 0.69 eV and 0.51 states per eV per atom, with λ = 0.091 and λ_tr = 0.091. λ_tr counts each collision by how much it turns the current.", "The two spins conduct alike along every direction, so the current isn't polarised.", "By Drude's formula, the resistivity is scaled from the plasma energies on the Fermi surface's mesh to the converged ones. On half as many points along each axis of that mesh, it differs by up to 14%. For a spin that carries much of the current, the density of states on the mesh for the Fermi surface is 20% below the converged one, so λ is probably about as much too low. The phonons' own mesh wasn't refined. At q = (0, 0, 0.5), q = (0, 0.5, 0.5), q = (0.5, 0, 0.5) and q = (0.5, 0.5, 0.5) in the reciprocal axes of the cell that is given, where a distortion would double the primitive cell, the phonons are merely interpolated, so an instability there could be missed.", "The remaining notes are on the crystal's structure and ground state.", "Learned potentials relaxed some other structures of this formula and put them higher, and DFT didn't calculate them, so one may still be lower.", "The magnetic order is undecided, since the lowest states are too close to rank with confidence."], "on_the_method": {"known_error": "It leaves out magnons and disorder of the spins, and in our tests it gave 0.24 to 0.79 times the measured resistivities of seven magnets that are ordered at 300 K, and Fe's current a polarisation of 21%, against 77% measured in a film (arXiv:2412.20531), but no crystal in those tests has f electrons among its bands. Those runs had passed the checks that this one failed."}}, "run_times": {"this_property": ["PBEsol single point (12 atoms, 45 k-points, spin-polarised): 11 s on 4 vCPUs (AMD EPYC).", "PBEsol single point (12 atoms, 350 k-points, spin-polarised): 10 s on 16 vCPUs (AMD EPYC).", "PBEsol relaxation (12 atoms, 144 k-points, spin-polarised, 7 steps): 17 s on 16 vCPUs (AMD EPYC).", "PBEsol DFPT electron–phonon coupling with its ground state and Boltzmann resistivity (12 atoms, 216 k-points, 8-point q-mesh, 4,096-point fine k- and q-mesh, spin-polarised): 2.1 h on 60 vCPUs (AMD EPYC).", "Together these used 128 vCPU-hours."]}}